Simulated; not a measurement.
{"fragment": "HfBr2", "formula": "HfBr2", "face": "HfN(100)", "about": "Part of a network of reactions for the thermal atomic layer deposition of HfN on itself. The slab was cut from the crystal at rev-vdW-DF2's lattice (a = 4.529 Å), and is 6.9 Å thick, with its lowest 50% of atoms held and Hf and N outermost. In rev-vdW-DF2 it had the lowest surface energy of 6 endings with the film's own formula, of 6 low-index faces that aren't polar, each in its smallest cell. In rev-vdW-DF2's tests of this slab with Cl, CO and an adatom, a finer k-mesh than the energies' moved an energy of adsorption by up to 0.02 eV (1.1%), a wider cell (where the site was the same) by 0.01 eV (0.6%), and more held layers by 0.07 eV (3.0%), where the percentages are of those energies' mean size. Its low work function can bring the program's warning of density in the vacuum, but 7.5 Å more vacuum moved the energies of NH₃, NH₂ and Br by at most 0.001 eV (0.1% of their binding). Vibrations are taken on a rigid slab, so by the reduced mass the stretch of a bond to one of its N, other than H's, can be a quarter or more too low.", "method": "Plane-wave PAW DFT. rev-vdW-DF2 made the structures and vibrations, from starts that learned potentials proposed, and r²SCAN+rVV10, optB88-vdW and RPBE are single points on those structures. optB88-vdW is close kin to rev-vdW-DF2, so their agreement shows little, and RPBE has no dispersion, so it binds large fragments too weakly. A star marks what is adsorbed. Each fragment is alone in its cell on a clean face, where a film that grows is crowded and rough. Energies are electronic, with no zero-point energy unless they say so. The slab is Hf40N40, with its lowest 40 atoms held, in a cell of 1.03 nm² by 27.5 Å, with a dipole correction. Its k-mesh is 2×2 shifted for structures and 3×3 for energies, which are extrapolated from a Gaussian smearing of 0.2 eV. Each energy had a search for lower electronic states. rev-vdW-DF2's also tested for a magnet, and the other methods have spin only where it found one. Free molecules and solids were relaxed in rev-vdW-DF2 too, in cells and meshes of their own, and each method has one cutoff for them and the slab. Atoms count as bonded within 1.22 times the sum of their covalent radii plus 0.1 Å, and hollows of different stacking aren't told apart. Wavenumbers are with the slab held still, so by the reduced mass the stretch of a bond to one of its atoms is too low, by up to about half where that atom is much the lighter.", "search": "The learned potential PET-MAD relaxed 112 starts, which were made by docking it at random sites. It then tried 64 changes to the lowest. Another learned potential relaxed 144 more starts. DFT relaxed 2 of the proposed structures.", "known_errors": ["Against 9 binding energies of H, O and small molecules on Ru, Rh and Ir, derived from measurements, the mean absolute error was 0.33 eV (29% of the mean size) in rev-vdW-DF2, 0.49 (43%) in r²SCAN+rVV10, 0.33 (29%) in optB88-vdW and 0.29 (25%) in RPBE. In rev-vdW-DF2, all of them were too strong. RPBE's error is mostly that of NH₃ and two alkanes, which it binds too weakly or not at all. In rev-vdW-DF2, 7 differences between them of over 0.2 eV (0.61 on average) were 25% off, and 100% had the right sign. So rev-vdW-DF2 missed our pass mark (0.2 eV and 25%, with differences under 50% off and 85% right in sign). Trends between faces are barely tested. No measured case had a halogen, a precursor or a large ligand, or was on Mo or a compound.", "In all 26 whole reactions that were checked against tabulated enthalpies (of metal halides, carbonyls and RuO₄), all four methods put the way from the gaseous precursor to the film too far uphill, by a mean 1.6 to 1.9 eV a molecule (47% to 57% of the mean size). Their spread doesn't show this error, and how it's shared among the steps is unknown.", "A random 75 early fragments were searched again, about three times as hard and from another seed. In rev-vdW-DF2 that found a state over 0.1 eV lower (3% of a mean formation energy) in 6 of them, by at most 0.8 eV. The larger ones among them had had about 50 to 65 starts on PET-MAD, where later ones have 112."], "formation_energy_eV": {"reaction": "Hf(solid) + 2 HBr(g) → HfBr2* + H2(g)", "rev-vdW-DF2": -4.29, "r²SCAN+rVV10": -4.79, "optB88-vdW": -4.57, "RPBE": -3.37, "range": "1.42 eV, 33% of their mean size (0.50 eV without RPBE)", "signs": "agree"}, "in_rev-vdW-DF2": {"bonded": "Hf to 4 Hf and 1 N; Br to 1 Hf (×2)", "bonds_to_the_slab_Å": {"Hf1–N(s)": [2.08], "Hf1–Hf(s)": [3.11, 3.12, 3.14, 3.14], "Br2–Hf(s)": [2.84], "Br3–Hf(s)": [2.84]}, "own_bonds_Å": {"Hf1–Br2": 2.59, "Hf1–Br3": 2.59}, "bader_charge_e": -0.34, "bader_charges_e": {"Hf1": 1.02, "Br2": -0.68, "Br3": -0.68}, "work_function_eV": {"clean": 2.87, "with_it": 3.39}, "d_band_centre_of_the_bonded_atoms_when_clean_eV": 1.44, "largest_move_of_a_slab_atom_Å": 0.12, "wavenumbers_cm-1": "45 48 59 84 98 100 145 185 212", "structure_Å": "Hf1 0.00 0.00 2.05; Br2 2.23 -1.11 2.78; Br3 -2.23 1.11 2.78; Hf(s) 1.03 2.07 -0.03; Hf(s) 2.07 -1.04 -0.06; Hf(s) -2.07 1.04 -0.06; Hf(s) -1.03 -2.07 -0.03; N(s) 0.00 0.00 -0.03"}, "run_times": ["a search for a fragment's poses with the learned potential PET-MAD (83 atoms): 464 s on 16 vCPUs (Intel Xeon).", "relaxations with a learned potential, and not DFT (83 atoms): 9 s on one shared H100.", "rev-vdW-DF2 relaxation of a slab, 3 runs (80 to 83 atoms): 41 to 2,711 s each on 16 vCPUs (AMD EPYC, Intel Xeon).", "rev-vdW-DF2 single point on a slab, with a search for lower electronic states, 3 runs (80 to 83 atoms): 36 to 602 s each on 16 vCPUs (AMD EPYC).", "r²SCAN+rVV10 single point on a slab, with a search for lower electronic states, 2 runs (80 to 83 atoms): 328 to 376 s each on 16 vCPUs (Intel Xeon).", "optB88-vdW single point on a slab, with a search for lower electronic states, 2 runs (80 to 83 atoms): 99 to 114 s each on 16 vCPUs (Intel Xeon).", "RPBE single point on a slab, with a search for lower electronic states, 2 runs (80 to 83 atoms): 67 to 116 s each on 16 vCPUs (AMD EPYC, Intel Xeon).", "rev-vdW-DF2 force constants of an adsorbate by finite differences in the DFT code (83 atoms): 293 s on 16 vCPUs (Intel Xeon)."]}